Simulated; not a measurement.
{"formula": "Ge", "space_group": "Fd-3m", "property": "the electronic and static permittivities, Born charges and optical vibrations at Γ", "method": {"name": "the dielectric response, starting from the crystal as relaxed in HSEsol", "program": "our DFT code", "run_in": "HSEsol", "as_run": ["Our DFT code calculated the response to a field and the vibrations at Γ by perturbation theory in HSEsol, for the relaxed crystal."], "by_quantity": ["birefringence: HSEsol, of the electrons alone, at long wavelengths; in size", "refractive index: HSEsol, of the electrons alone, at long wavelengths"], "in_general": "Perturbation theory gives the electronic permittivity and, except in most magnets, the Born charges. Where it can't take the ground state's functional, another stands in. Harmonic vibrations give the ions' part. Against measurements, r²SCAN's electronic permittivity was typically 5% off (HSE06's 2%), at worst 31% high or 66% low, and the top frequency 3%. Across 120 crystals, r²SCAN's static permittivity was typically 4% off below 20, and 21% above. Our DFT code gives the electrons' response and force constants. A repeat uses VASP. Our own scripts take slopes where runs give only forces or Berry phases, impose symmetry and sum rules, find the modes, and apply Gonze and Lee's formulas."}, "notes": ["Our DFT code calculated the response to a field and the vibrations at Γ by perturbation theory in HSEsol, for the relaxed crystal.", "The Born charges are zero by symmetry."], "structure": {"origin_choice": 2, "cell": {"a": 5.633}, "sites": [["Ge", "8a", 0.125, 0.125, 0.125]], "relaxed_in": "HSEsol", "starting_structure": "a measured one from the Crystallography Open Database"}, "values": {"electronic_permittivity": 15.37, "static_permittivity": 15.4, "refractive_index": 3.921, "birefringence": 0, "lowest_optical_vibration_at_Γ_in_cm⁻¹": 307, "highest_vibration_at_Γ_without_the_longitudinal_shift_in_cm⁻¹": 307, "highest_vibration_at_Γ_with_the_longitudinal_shift_in_cm⁻¹": 307}, "notes_on_the_results": {"notes": ["Electronic permittivity ε∞, with the ions held: 15.37. Well below the gap and above the vibrations, the mean gives a refractive index of 3.921.", "No vibration is polar, so the static permittivity is the same.", "Optical vibrations at Γ in cm⁻¹: 307 (×3)."]}, "run_times": {"this_calculation": ["Our DFT code, HSEsol DFPT Γ-point phonons with their ground state (2 atoms, 1,024 k-points): 37 s on 32 vCPUs (Intel Xeon).", "Our DFT code, HSEsol single point (2 atoms, 6×6×6 k-mesh): 21 s on 16 vCPUs (Intel Xeon).", "Our DFT code, HSEsol DFPT permittivity and Born charges with their ground state (2 atoms, 6×6×6 k-mesh, 8×8×8 non-uniform k-mesh for the field's response in a reduced basis, 3×3×3 k-mesh for the exact exchange in that response): 70 s on 16 vCPUs (Intel Xeon).", "Together these used 44 vCPU-minutes."]}}